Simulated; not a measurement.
{"material": "amorphous Si₆₆Zr₂₂Al₁₂ oxynitride with 66% N", "nominal_atomic_percent": {"Al": 4.88, "N": 39.16, "O": 20.17, "Si": 26.84, "Zr": 8.95}, "how_its_cells_were_made": "The learned potential PET-MAD-S 1.6 cooled 6 melts of about 100 atoms (starting temperature 3800 to 4300 K) at 84 to 94 K/ps, with its pressure corrected to DFT's, to 45% of their starting temperature, and then to 300 K in a few ps. VASP, in r²SCAN+rVV10 without spin, then relaxed each glass's atoms and volume at 0 K. Springs kept the hot anions from pairing. So fast a quench leaves more disorder than a real glass has, and the composition may really crystallise or unmix.", "cell": "Number 2 of 6. One cell's values scatter about the glass's.", "atoms_in_the_cell": {"Al": 5, "N": 39, "O": 19, "Si": 26, "Zr": 9}, "structure": {"method": "A learned potential's quench, last relaxed in r²SCAN+rVV10 by our DFT code.", "cubic_cell_side_angstrom": 10.407, "positions_angstrom": {"Al": [[5.96, 2.29, 0.97], [8.33, 0.49, 4.01], [8.34, 6.9, 0.51], [3.81, 1.45, 10.25], [7.6, 0.6, 9.25]], "N": [[8.97, 3.79, 6.35], [1.49, 4.17, 0.59], [6.28, 2.87, 6.17], [2.82, 4.89, 5.31], [5.85, 2.98, 2.81], [4.26, 0.86, 7.52], [5.9, 9.2, 2.06], [2.41, 6.25, 2.64], [2.68, 6.62, 7.53], [4.4, 1.09, 1.6], [0.99, 2.85, 4.99], [3.63, 2.2, 5.34], [9.36, 10.22, 8.75], [4.66, 5.72, 9.17], [8.18, 2.0, 8.24], [1.8, 7.24, 0.02], [1.44, 9.09, 5.86], [5.46, 5.23, 3.99], [2.05, 9.46, 8.24], [4.97, 2.78, 9.87], [8.58, 6.01, 4.53], [6.31, 7.82, 4.69], [3.87, 3.77, 7.53], [8.91, 8.68, 5.73], [3.02, 3.63, 3.02], [10.0, 2.26, 10.19], [8.49, 9.65, 2.62], [2.93, 9.02, 1.77], [10.01, 0.54, 4.7], [7.29, 0.87, 0.67], [9.13, 5.6, 9.68], [0.08, 7.37, 7.87], [0.59, 1.77, 7.49], [0.95, 4.54, 7.36], [0.4, 2.1, 2.24], [9.4, 7.02, 1.98], [6.82, 5.97, 0.31], [4.23, 10.01, 9.98], [4.37, 9.79, 4.2]], "O": [[4.7, 8.37, 7.89], [8.25, 2.18, 3.57], [0.42, 4.87, 3.11], [4.43, 7.29, 0.91], [7.46, 3.4, 0.33], [4.55, 4.84, 1.31], [6.79, 4.29, 8.4], [2.11, 0.71, 3.81], [7.86, 6.76, 6.87], [3.56, 7.29, 4.67], [0.13, 9.35, 0.98], [5.13, 6.23, 6.53], [8.43, 4.43, 2.51], [7.88, 8.59, 0.14], [6.63, 0.23, 4.34], [6.56, 9.91, 8.39], [2.07, 1.35, 0.01], [0.89, 6.59, 5.14], [0.38, 8.68, 3.56]], "Si": [[10.32, 9.33, 5.07], [4.66, 2.39, 6.68], [7.85, 7.39, 5.31], [9.8, 8.66, 2.24], [2.6, 3.36, 4.68], [9.79, 1.51, 8.67], [4.46, 9.79, 1.28], [0.21, 3.13, 6.53], [5.1, 6.58, 4.94], [0.66, 1.57, 3.84], [5.92, 9.24, 3.82], [4.94, 4.07, 8.81], [7.59, 3.15, 7.23], [4.7, 4.27, 2.81], [2.28, 6.2, 4.4], [1.78, 4.65, 2.19], [4.92, 9.91, 8.4], [2.85, 7.32, 1.35], [7.64, 4.76, 9.84], [4.37, 6.81, 7.85], [9.37, 5.67, 3.02], [5.18, 6.0, 0.36], [7.38, 9.67, 1.33], [1.01, 2.46, 0.66], [2.6, 4.93, 7.0], [1.58, 8.07, 7.35]], "Zr": [[2.57, 9.16, 3.87], [0.79, 5.68, 9.49], [7.24, 3.89, 4.27], [8.71, 8.54, 8.02], [1.75, 9.41, 10.28], [4.58, 1.37, 3.64], [2.18, 0.55, 6.83], [9.81, 5.89, 6.4], [8.78, 2.44, 1.55]]}}, "density": {"method": "The volume that VASP's r²SCAN+rVV10 gave after the learned potential's quench.", "known_error": "It was 4% from the measured density (root mean square) in 45 oxide glasses and dense films.", "g_per_cm3": 3.74}, "thermal_conductivity": {"method": "Calculated by the harmonic theory of Allen and Feldman, in r²SCAN+rVV10 without spin, by our plane-wave PAW DFT code. That relaxed the cell's atoms again at its volume, to 0.003 eV/Å, and found its force constants by perturbation theory, at 500 eV and Γ. They were interpolated to 4×4×4 wavevectors, with the long-ranged forces of the Born charges. A mode's diffusivity sums its couplings to the others by the heat flux, and we gave that sum's delta function a Gaussian's standard deviation of 1.6 meV, which is four spacings of the lower half of the modes. The modes have Bose–Einstein statistics, and the structure is frozen at every temperature. Anharmonicity, the long free paths of sound waves, any electrons' heat and a film's interfaces are left out.", "known_error": "It usually reads low, and it failed its check on films. For about 55 bulk oxide glasses at room temperature, it gave a median 0.8 of the measured value, and 0.65 to 1.1 for eight in ten. About a quarter of those were measured as diffusivities, which we multiplied by our own heat capacities. For 19 oxide and nitride films the median was 0.8 too, but that range was 0.5 to 1.6, and it predicted the changes between one laboratory's films no better than assuming none. In–Zn and In–Ga–Zn oxides read 0.45 to 0.75, and no oxide of Hf or Zr could be checked. Other temperatures are nearly unchecked, and the cold values can be much lower still, as Si₃N₄'s was at 100 K.", "at_300_k_w_per_m_k": 1.07, "along_x_y_and_z_at_300_k_w_per_m_k": [1.14, 1.08, 1.0], "by_temperature_w_per_m_k": {"100 K": 0.417, "150 K": 0.65, "200 K": 0.831, "250 K": 0.968, "300 K": 1.07, "400 K": 1.21, "500 K": 1.3, "600 K": 1.35}}, "dielectric_response": {"method": "Perturbation theory in r²SCAN+rVV10 by our DFT code, on a shifted 2×2×2 mesh, with the ions' part from the harmonic modes at Γ. One soft mode can dominate that part in a cell.", "known_error": "These weren't themselves checked against measurements. In 356 oxide cells both constants were a median 2% above those of a method in VASP, whose static constant erred by about 25% against measured oxides. That one was 1.6 to 1.8 times too high for five of nine films with much La or Zr, and only 0.4 to 0.6 of the four highest measured constants, those of Nb₂O₅, SrTa₂O₆, LaLuO₃ and a bismuth borate.", "electronic_dielectric_constant": 4.49, "static_dielectric_constant": 13.7, "mean_born_charges_e": {"Al": 2.81, "N": -2.65, "O": -2.24, "Si": 3.43, "Zr": 4.76}}, "run_times": ["r²SCAN+rVV10 relaxation, perturbation theory with a field and Allen–Feldman sums in our DFT code (98 atoms): 384 s on 16 vCPUs (AMD EPYC)."]}